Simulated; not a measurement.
{"formula": "InSb3", "space_group": "P4/nmm", "property": "plasma frequency and Fermi velocity", "method": {"name": "r²SCAN+rVV10", "program": "The DFT code and BoltzTraP2 26.3.1", "known_error": "In our tests on 28 metals, its plasma frequencies missed the measured ones by 13% in the median and were mostly too high, most of all in the magnets Fe and FeSn, at 1.7 and 2.6 times the measured."}, "caution": "Some of these results are doubtful; see the notes after them.", "structure": {"origin_choice": 2, "cell": {"a": 6.008, "c": 6.507}, "sites": [["In", "2c", 0.25, 0.25, 0.212], ["Sb", "2c", 0.25, 0.25, 0.7622], ["Sb", "4f", 0.75, 0.25, 0.2829]], "relaxed_in": "r²SCAN+rVV10", "starting_structure": "a calculated one from the Alexandria database"}, "values": {"plasma_frequency_eV": null, "rms_fermi_velocity_1e5_m_per_s": null, "resistivity_times_mean_free_path_1e-16_ohm_m2": null}, "ground_state": {"method": "r²SCAN+rVV10", "program": "dft", "energy_above_hull_meV_per_atom": 71, "magnetic_order": "none"}, "notes_on_the_results": {"notes": ["The sums over the Fermi surface are at 300 K, without spin–orbit coupling. The plasma frequency is Drude's, unscreened. All electrons are taken to have one mean free path λ, which isn't calculated. Correlations that make electrons heavier are left out. The figures below failed a check, so they are only a guide, and aren't given as values.", "The plasma frequency is 6.17 eV in the ab plane and 2.21 along c, with a root mean square of 5.20. The root-mean-square velocity is 9.97 × 10⁵ m/s. On their own k-mesh, these sums have 0.31 states per eV and atom at the Fermi level.", "The resistivity times λ is 14.1 × 10⁻¹⁶ Ω m² in the ab plane and 85.8 along c, with a harmonic mean of 19.5.", "These figures aren't quite converged: between the two densest k-meshes that were used, the lowest, the middle and the highest plasma frequency differ by 0.08, 0.38 and 0.38 eV, and their root mean square by 6%.", "These figures fail our check of the slopes at some points, where the interpolated ones are about 10% too shallow."]}, "run_times": {"this_property": ["r²SCAN+rVV10 single point with band energies (8 atoms, 192 k-points, bands at 45 k-points): 17 s on 4 vCPUs (AMD EPYC).", "r²SCAN+rVV10 single point with band energies, 17 runs (8 atoms, 192 k-points): from 9 s (bands at 100 k-points) to 47 s (bands at 1,904 k-points) on 16 vCPUs (AMD EPYC), summing to 7.4 min.", "BoltzTraP2, band interpolation and Boltzmann transport, 5 runs (8 atoms, 6 bands): from 10 s (45 irreducible k-points) to 23 s (1,432 irreducible k-points) on 4 vCPUs (Intel Xeon), summing to 72 s.", "BoltzTraP2, band interpolation and Boltzmann transport, 2 runs (8 atoms, 6 bands): 2.0 min (3,808 irreducible k-points) and 11 min (10,120 irreducible k-points) on 32 vCPUs (AMD EPYC).", "Together these used 8.9 vCPU-hours."]}}